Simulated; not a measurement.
{"formula": "HfZrMnCo", "space_group": "P4mm", "property": "Bader charges", "method": {"name": "r²SCAN, with Bader's analysis of the density", "program": "our DFT code", "known_error": "In our tests on over 100 crystals, our DFT code's and VASP's mean charges of an element differed by 0.01 e in the median, and by about 0.3 e at most, in perchlorates, where our DFT code's match a calculation with all the electrons."}, "notes": ["A Bader charge is not an oxidation state: in a salt it's usually smaller, and in an alloy it also counts how the atoms share the space.", "Our own script averages the atoms' charges, and gives any maximum of the density on a bond between two like atoms of a non-metal or metalloid to those atoms.", "Electrons between the atoms, as in an electride, count as an atom's unless the density has a maximum there.", "The values leave out spin–orbit coupling.", "The remaining notes are on the crystal's structure and ground state.", "r²SCAN puts the magnetic metals Cr, Fe and Co too low in energy beside many of their compounds, so one that has been made can seem unstable, most of all where that element is among its competing phases.", "r²SCAN can give a metal moments that are too large, or that the real one lacks, and can choose the wrong order."], "caution": "The crystal's structure or ground state is in some doubt; see the notes after the results.", "structure": {"cell": {"a": 3.165, "c": 6.851}, "sites": [["Hf", "1a", 0, 0, 0], ["Zr", "1a", 0, 0, 0.5271], ["Mn", "1b", 0.5, 0.5, 0.2552], ["Co", "1b", 0.5, 0.5, 0.7746]], "relaxed_in": "r²SCAN", "starting_structure": "a calculated one from the Alexandria database"}, "values": {"mean_charges_e": {"Hf": 1.05, "Zr": 1.13, "Mn": -0.85, "Co": -1.33}, "mean_basin_volumes_Å3": {"Hf": 15.7, "Zr": 15.8, "Mn": 18.9, "Co": 18.3}}, "ground_state": {"method": "r²SCAN", "program": "our DFT code", "energy_above_hull_meV_per_atom": 94, "magnetic_order": "antiferromagnetic", "kind_of_order_is_decided_in_this_method": false}, "notes_on_the_results": {"notes": ["The remaining notes are on the crystal's structure and ground state.", "The magnetic order is undecided, since the lowest states are too close to rank with confidence."]}, "run_times": {"this_property": ["Our DFT code, r²SCAN single point with Bader charges (8 atoms, 1,734 k-points, spin-polarised): 56 s on 16 vCPUs (AMD EPYC)."]}}